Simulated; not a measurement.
{"title": "the dangling bond of (*Si)₃Si• taking F from C₂F₆, on Si(111), with one F on each top Si atom", "sort": "a dangling bond's halogenation", "process": "chemical etching, by neutral molecules or atoms in a vacuum, with no ions, light or solvent", "equation": "(*Si)₃Si• + C₂F₆(g) → (*Si)₃SiF + CF₃(CF₂)(g)", "notation": "A star marks an atom that is bound to the rest of the solid, a dot a dangling bond, and (g) one molecule or atom in the gas.", "surface": "Si(111), with one F on each top Si atom. On the reacting Si atom, F was taken off, which leaves a dangling bond.", "molecules": ["C₂F₆, hexafluoroethane"], "series": [{"series": "A dangling bond takes a halogen from a molecule (the surface: Si(111), with one F on each top Si atom; the site: 1; the atom's end groups: none; the atom's bonds to the solid: 3)", "what_changes": "the etchant", "here": "C₂F₆"}, {"series": "A dangling bond takes a halogen from a molecule (the etchant: C₂F₆; the atom's end groups: none; the atom's bonds to the solid: 3)", "what_changes": "the surface and its site", "here": "Si(111), with one F on each top Si atom; site 1; (*Si)₃Si"}], "method": {"slab": "The slab was cut from the bulk crystal, with 3 bilayers and an H-capped back. The lowest bilayer and its H are held. For this record DFT relaxed all but the 27 held atoms of the slab's 71 (Si₅₄H₉F₈), in a periodic cell of 11.53 by 11.53 Å at 120° (1.15 nm²) that is 27.5 Å high.", "dft": "Plane-wave PAW DFT, with a cutoff of 570 eV (around which the plane waves fade out), a 2×2 mesh of k-points shifted from Γ by 0.5 and 0.5 of a step, Gaussian smearing of 0.01 eV and a dipole correction. Each gas is one molecule in a box, at the same cutoff. Structures were converged on r²SCAN+rVV10's own forces, to 0.03 eV/Å unless a doubt says otherwise, by our optimiser, in which a learned potential only chooses the next point. Each energy is then a single point with a search for lower electronic states, magnetic ones included. The values in HSE06-D3(BJ), rev-vdW-DF2 and RPBE are such single points on r²SCAN+rVV10's structures, and not those methods' own minima or saddles. RPBE has no dispersion term, so can put a state that dispersion binds, as it does a large adsorbed molecule, far too high.", "search": "Paths were searched with the potential PET-MAD (PET-MAD-S 1.6, learned from r²SCAN without spin), with D3(BJ) added. From 1 choice of reacting atoms it relaxed 109 poses with the bonds half made, tried to climb from 15 of them to saddles, and drove the bonds from 10 other starts, and found 25 paths, repeats included. 3 of the lowest paths were then tried in DFT. The record gives one that runs downhill from the gas if there is one, and otherwise the lowest, preferring those without side reactions. Each saddle has a negative curvature in DFT, and was followed down on both sides. A lower path, or another reaction altogether, may exist. Any barrier between the gas and the path's start wasn't searched for in DFT. Beside those counts, a second search from 35 new starts, with another learned potential, offered DFT one further path. The path that is given came from it. The lowest product was also sought by a second search, from new starts.", "clusters": "A value “on a cluster” is the slab's in HSE06-D3(BJ), plus the named method's less HSE06-D3(BJ)'s on C2H9F6Si4, which is cut from each structure around the reacting atoms, with H on its 9 cut bonds. A gas is its own cluster. Those runs are the DFT code's, all-electron and scalar-relativistic, with the functionals in x2c-TZVPPall with added diffuse functions, and with no counterpoise correction. CCSD(T) is on restricted Hartree–Fock orbitals, with a frozen core and frozen natural orbitals, in x2c-TZVPPall, and MP2 adds the step to x2c-QZVPPall with diffuse functions, without extrapolating. Whatever the cluster leaves out, such as most of a molecule's binding by dispersion, stays the hybrid's. As a test of the cut, the change from r²SCAN+rVV10 to HSE06-D3(BJ) in the barrier differs by 0.05 eV between cluster and slab, or 5% of that value.", "zero_point_terms": "They are harmonic, from the vibrations of 12 atoms at and around the reacting bonds, with all the others held.", "warnings": "The optimiser's points go through the program's interface for dynamics, which can warn of a trajectory's energy whenever the search jumps to an unrelated structure. A real change of electronic state at a given structure shows against its single point, and is then listed as a doubt."}, "known_errors": ["For five abstractions of H from silanes and germane by H or Br atoms in the gas, whose measured activation energies are 0.03 to 0.22 eV, r²SCAN+rVV10 and HSE06-D3(BJ) gave no barrier, and CCSD(T) on r²SCAN+rVV10's paths was 67% too low, so all missed our mark.", "In a random 44 steps with a whole barrier, a harder search from another seed moved that by a mean 0.04 eV (3%), and lowered no highest saddle by over 0.05 eV, but in two it found only a barrier 0.3 or 0.5 eV (5 or 48%) higher. Of eight with a partial or stray path, it lowered one by 1.05 eV (75% of those barriers' mean). Of 11 with no barrier, it gave a saddle in one. ", "Energies are electronic ones, extrapolated to no smearing, with no zero-point, thermal or entropy terms and no spin–orbit coupling. They hold for this slab and coverage, and the slab's size wasn't varied for this case."], "doubts": ["Semilocal DFT spreads an unpaired electron too widely, which usually lowers a radical's barriers, and can remove them.", "The full, ordered layer is an idealised ending."], "reacting_bonds": {"mechanism_searched": "The reacting Si atom takes F from the molecule, whose rest leaves as a radical.", "site_and_mechanism": "directly", "bonds_to_form": ["Si46–F72"], "bonds_to_break": ["F72–C73"]}, "outcome": "One saddle was found on the path.", "values": [{"quantity": "barrier", "definition": "The energy of the saddle less that of the path's start.", "eV": {"r²SCAN+rVV10": 1.02, "CCSD(T) on a cluster": null, "HSE06-D3(BJ)": 1.26, "rev-vdW-DF2": 0.8, "RPBE": 0.81, "ωB97M-V on a cluster": 1.37}, "agreement": "The slab's 3 methods with dispersion span 0.46 eV, or 45% of r²SCAN+rVV10's value.", "zero_point_term_to_add_eV": {"r²SCAN+rVV10": -0.07}}, {"quantity": "saddle's energy from the gas", "definition": "The energy of the saddle less that of the reactants apart. It's negative where the saddle lies below the gas's level.", "eV": {"r²SCAN+rVV10": 0.75, "CCSD(T) on a cluster": null, "HSE06-D3(BJ)": 1.06, "rev-vdW-DF2": 0.6, "RPBE": 0.99, "ωB97M-V on a cluster": 1.17}, "agreement": "The slab's 3 methods with dispersion agree on the sign, and span 0.46 eV, or 61% of r²SCAN+rVV10's value. RPBE, without dispersion, has the same sign as r²SCAN+rVV10.", "zero_point_term_to_add_eV": {"r²SCAN+rVV10": -0.06}}, {"quantity": "reverse barrier", "definition": "The energy of the saddle less that of the path's end.", "eV": {"r²SCAN+rVV10": 1.35, "CCSD(T) on a cluster": null, "HSE06-D3(BJ)": 1.45, "rev-vdW-DF2": 1.08, "RPBE": 1.23, "ωB97M-V on a cluster": 1.64}, "agreement": "The slab's 3 methods with dispersion span 0.37 eV, or 27% of r²SCAN+rVV10's value.", "zero_point_term_to_add_eV": {"r²SCAN+rVV10": -0.02}}, {"quantity": "largest rise", "definition": "Each method's own largest rise from one state to a later one, between the reactants and the products, among the states that it calculated. In r²SCAN+rVV10 it's from the path's start to the saddle.", "eV": {"r²SCAN+rVV10": 1.02, "CCSD(T) on a cluster": null, "HSE06-D3(BJ)": 1.26, "rev-vdW-DF2": 0.8, "RPBE": 0.99, "ωB97M-V on a cluster": 1.37}, "agreement": "The slab's 3 methods with dispersion span 0.46 eV, or 45% of r²SCAN+rVV10's value.", "zero_point_term_to_add_eV": {"r²SCAN+rVV10": -0.07}}, {"quantity": "adsorption energy", "definition": "The energy of the path's start less that of the reactants apart. It's negative where the gas binds, before it reacts. Only places near the reacting sites were searched.", "eV": {"r²SCAN+rVV10": -0.26, "CCSD(T) on a cluster": -0.18, "HSE06-D3(BJ)": -0.2, "rev-vdW-DF2": -0.2, "RPBE": 0.18, "ωB97M-V on a cluster": -0.2}, "agreement": "The slab's 3 methods with dispersion agree on the sign, and span 0.06 eV, or 23% of r²SCAN+rVV10's value. RPBE, without dispersion, has the opposite sign to r²SCAN+rVV10.", "zero_point_term_to_add_eV": {"r²SCAN+rVV10": 0.01}}, {"quantity": "reaction energy", "definition": "The energy of the products apart less that of the reactants apart. It's negative where the step releases energy. The surface after was relaxed from this path's end, and may not be in its lowest form.", "eV": {"r²SCAN+rVV10": -0.4, "CCSD(T) on a cluster": -0.31, "HSE06-D3(BJ)": -0.26, "rev-vdW-DF2": -0.35, "RPBE": -0.38, "ωB97M-V on a cluster": -0.32}, "agreement": "The slab's 3 methods with dispersion agree on the sign, and span 0.14 eV, or 35% of r²SCAN+rVV10's value. RPBE, without dispersion, has the same sign as r²SCAN+rVV10.", "zero_point_term_to_add_eV": {"r²SCAN+rVV10": -0.05}}, {"quantity": "reaction energy before anything leaves", "definition": "The energy of the path's end less that of the reactants apart.", "eV": {"r²SCAN+rVV10": -0.6, "CCSD(T) on a cluster": -0.45, "HSE06-D3(BJ)": -0.39, "rev-vdW-DF2": -0.49, "RPBE": -0.23, "ωB97M-V on a cluster": -0.47}, "agreement": "The slab's 3 methods with dispersion agree on the sign, and span 0.21 eV, or 35% of r²SCAN+rVV10's value. RPBE, without dispersion, has the same sign as r²SCAN+rVV10.", "zero_point_term_to_add_eV": {"r²SCAN+rVV10": -0.04}}, {"quantity": "desorption energy of what leaves", "definition": "The energy of the products apart less that of the path's end. It includes the surface's relaxation afterwards, and no barrier to it was searched for.", "eV": {"r²SCAN+rVV10": 0.2, "CCSD(T) on a cluster": 0.14, "HSE06-D3(BJ)": 0.13, "rev-vdW-DF2": 0.14, "RPBE": -0.15, "ωB97M-V on a cluster": 0.14}, "agreement": "The slab's 3 methods with dispersion agree on the sign, and span 0.07 eV, or 35% of r²SCAN+rVV10's value. RPBE, without dispersion, has the opposite sign to r²SCAN+rVV10.", "zero_point_term_to_add_eV": {"r²SCAN+rVV10": -0.01}}], "rate_constants": {"about": "log₁₀ of rates in s⁻¹ over one saddle at one site, by harmonic transition-state theory. Each takes its method's energies, and r²SCAN+rVV10's quantum vibrations of the atoms that the zero-point terms cover, with those under 50 cm⁻¹ raised to that. The spread is that of the methods with dispersion. It isn't the whole error, since tunnelling, other paths, anharmonic motion and the other atoms' entropy are left out. None is given where a barrier is too low for the theory, or from a molecule that the method binds by under 3kT. They haven't been checked against measurements, and aren't rates of growth or etching.", "tables": [{"of": "From the gas over the saddle. It's for a free site and an ideal gas at 1 Torr, and holds while adsorbed molecules mostly desorb again. None is given where they would mostly fill the site.", "rates": [{"celsius": 25, "log10_per_second": {"r²SCAN+rVV10": -10.7, "HSE06-D3(BJ)": -15.9, "rev-vdW-DF2": -8.0, "RPBE": -14.7, "ωB97M-V on a cluster": -17.8}, "spread_in_decades": 9.8}, {"celsius": 250, "log10_per_second": {"r²SCAN+rVV10": -5.0, "HSE06-D3(BJ)": -8.0, "rev-vdW-DF2": -3.5, "RPBE": -7.3, "ωB97M-V on a cluster": -9.0}, "spread_in_decades": 5.5}, {"celsius": 600, "log10_per_second": {"r²SCAN+rVV10": -1.7, "HSE06-D3(BJ)": -3.5, "rev-vdW-DF2": -0.8, "RPBE": -3.1, "ωB97M-V on a cluster": -4.1}, "spread_in_decades": 3.3}]}, {"of": "From the path's start over the saddle. The molecule can desorb instead, so this doesn't rank gases by how readily they react.", "rates": [{"celsius": 25, "log10_per_second": {"r²SCAN+rVV10": -3.4, "HSE06-D3(BJ)": -7.5, "rev-vdW-DF2": 0.3, "RPBE": null, "ωB97M-V on a cluster": -9.3}, "spread_in_decades": 9.6}, {"celsius": 250, "log10_per_second": {"r²SCAN+rVV10": 3.7, "HSE06-D3(BJ)": 1.4, "rev-vdW-DF2": 5.8, "RPBE": null, "ωB97M-V on a cluster": 0.3}, "spread_in_decades": 5.5}, {"celsius": 600, "log10_per_second": {"r²SCAN+rVV10": 7.5, "HSE06-D3(BJ)": null, "rev-vdW-DF2": null, "RPBE": null, "ωB97M-V on a cluster": null}}]}, {"of": "Backwards from the path's end over the saddle. The molecule can desorb instead, so this doesn't rank gases by how readily they react.", "rates": [{"celsius": 25, "log10_per_second": {"r²SCAN+rVV10": -10.4, "HSE06-D3(BJ)": -12.1, "rev-vdW-DF2": -5.9, "RPBE": null, "ωB97M-V on a cluster": -15.3}, "spread_in_decades": 9.4}, {"celsius": 250, "log10_per_second": {"r²SCAN+rVV10": -0.6, "HSE06-D3(BJ)": null, "rev-vdW-DF2": null, "RPBE": null, "ωB97M-V on a cluster": null}}]}]}, "notes": ["A separate search over sites and conformers found no product of this equation alone that lies more than 0.05 eV below this path's.", "CCSD(T) on a cluster gave no energy for the saddle. Its largest single excitations are too strong for one reference to be trusted."], "states": {"about": "All of these are r²SCAN+rVV10's, unless a key names another method. An atom's number is its place in the cell, and a bonded neighbour is any atom within about 1.3 times the sum of the covalent radii, which at a saddle can be a mere contact. Energies count from the surface before the step, with any arriving gas far away. An imaginary wavenumber is from DFT's curvature along a direction that the optimiser's model gave, so its size is a lower limit. Stiff vibrations are the harmonic ones above 1300 cm⁻¹, of the atoms around the reacting bonds alone. Bader's charges are left out where their basins were doubtful, and on a slab with covalent bonds between like atoms, where their signs can mislead. Löwdin's are on another scale, and are too positive by the electrons that their orbitals miss, as their mean shows. Atoms' moments are Hirshfeld's. A slab's gap and edges are those of the whole thin slab at its k-points, surface states and underside included, so they aren't the material's own. Those points omit Γ, so they can overstate even the slab's gap, and serve only to compare states. Where a molecule has no bound empty level, its LUMO is a state of its box. The dipole is the whole cell's, and is positive where its positive end is on top.", "in_order": [{"state": "the surface before the step", "is": "a minimum", "bonded_neighbours_Å": {"Si46": "Si45 2.32, Si43 2.32, Si37 2.33"}, "loewdin_charges_e": {"Si46": 0.08, "mean of all atoms": 0.05}, "moments_muB": {"cell": 1.0, "Si46": 0.6}, "gap_eV": {"r²SCAN+rVV10": 1.18, "HSE06-D3(BJ)": 1.57}, "band_edges_from_the_vacuum_eV": {"r²SCAN+rVV10": {"highest_filled": -6.63, "lowest_empty": -5.45}, "HSE06-D3(BJ)": {"highest_filled": -6.97, "lowest_empty": -5.4}}, "dipole_e_Å": -1.08}, {"state": "the arriving gas", "is": "a molecule of C₂F₆", "lengths_Å": {"F72–C73": 1.33}, "stiff_vibrations_per_cm": [1391], "bonded_neighbours_Å": {"F72": "C73 1.33", "C73": "F72 1.33, F74 1.33, F75 1.33, C76 1.55"}, "loewdin_charges_e": {"F72": -0.23, "C73": 0.91, "mean of all atoms": 0.06}, "homo_lumo_gap_eV": {"r²SCAN+rVV10": 9.82, "HSE06-D3(BJ)": 10.66}}, {"state": "the path's start", "is": "a minimum", "energy_eV": -0.26, "lengths_Å": {"Si46–F72": 3.36, "F72–C73": 1.34}, "stiff_vibrations_per_cm": [1389], "bonded_neighbours_Å": {"Si46": "Si37 2.32, Si45 2.32, Si43 2.32", "F72": "C73 1.34", "C73": "F74 1.33, F75 1.33, F72 1.34, C76 1.55"}, "loewdin_charges_e": {"Si46": 0.07, "F72": -0.23, "C73": 0.9, "mean of all atoms": 0.05}, "moments_muB": {"cell": 1.0, "Si46": 0.57}, "gap_eV": {"r²SCAN+rVV10": 1.18, "HSE06-D3(BJ)": 1.53}, "dipole_e_Å": -0.96}, {"state": "the saddle", "is": "a saddle", "energy_eV": 0.75, "lengths_Å": {"Si46–F72": 1.98, "F72–C73": 1.7}, "angles_deg": {"C73–F72–Si46": 177}, "imaginary_wavenumber_per_cm": 659, "stiff_vibrations_per_cm": [1344, 1360], "bonded_neighbours_Å": {"Si46": "F72 1.98, Si37 2.32, Si43 2.32, Si45 2.32", "F72": "C73 1.70, Si46 1.98", "C73": "F75 1.30, F74 1.30, F72 1.70, C76 1.53"}, "loewdin_charges_e": {"Si46": 0.31, "F72": -0.39, "C73": 0.79, "mean of all atoms": 0.05}, "moments_muB": {"cell": 1.0, "Si46": 0.31, "C73": 0.2}, "gap_eV": {"r²SCAN+rVV10": 0.4, "HSE06-D3(BJ)": 0.63}, "dipole_e_Å": -0.68}, {"state": "the path's end", "is": "a minimum", "energy_eV": -0.6, "lengths_Å": {"Si46–F72": 1.61, "F72–C73": 3.16}, "stiff_vibrations_per_cm": [1385], "bonded_neighbours_Å": {"Si46": "F72 1.61, Si37 2.34, Si43 2.34, Si45 2.35", "F72": "Si46 1.61", "C73": "F75 1.32, F74 1.32, C76 1.51"}, "loewdin_charges_e": {"Si46": 0.72, "F72": -0.46, "C73": 0.58, "mean of all atoms": 0.05}, "moments_muB": {"cell": 1.0, "C73": 0.64, "F74": 0.12, "F75": 0.12}, "gap_eV": {"r²SCAN+rVV10": 1.21, "HSE06-D3(BJ)": 1.73}, "dipole_e_Å": -1.2}, {"state": "the surface after the step", "is": "a minimum", "lengths_Å": {"Si46–F72": 1.6}, "bonded_neighbours_Å": {"Si46": "F72 1.60, Si37 2.34, Si45 2.34, Si43 2.35", "F72": "Si46 1.60"}, "loewdin_charges_e": {"Si46": 0.73, "F72": -0.46, "mean of all atoms": 0.05}, "gap_eV": {"r²SCAN+rVV10": 1.29, "HSE06-D3(BJ)": 1.73}, "band_edges_from_the_vacuum_eV": {"r²SCAN+rVV10": {"highest_filled": -6.8, "lowest_empty": -5.51}, "HSE06-D3(BJ)": {"highest_filled": -7.18, "lowest_empty": -5.45}}, "dipole_e_Å": -1.21}, {"state": "the leaving gas", "is": "a molecule of C₂F₅", "stiff_vibrations_per_cm": [1385], "bonded_neighbours_Å": {"C73": "F74 1.32, F75 1.32, C76 1.51"}, "loewdin_charges_e": {"C73": 0.57, "mean of all atoms": 0.06}, "moments_muB": {"molecule": 1.0, "C73": 0.65, "F74": 0.12, "F75": 0.12}, "homo_lumo_gap_eV": {"r²SCAN+rVV10": 3.38, "HSE06-D3(BJ)": 4.39}}]}, "structures": {"about": "Positions in Å of the reacting groups and the atoms that hold them, with the vacuum along +z. The minima and saddles are r²SCAN+rVV10's. The slab is periodic in its plane, so two bonded atoms may be printed a cell apart.", "the path's start": "Si37 5.77 5.55 13.77; Si43 1.92 5.54 13.78; Si45 3.85 2.22 13.78; Si46 3.85 4.44 14.44; F72 4.30 5.73 17.51; C73 3.93 5.05 18.60; F74 3.01 5.75 19.26; F75 5.00 4.88 19.38; C76 3.35 3.68 18.19; F77 2.28 3.86 17.42; F78 3.00 2.99 19.27; F79 4.27 2.99 17.51", "the saddle": "Si37 5.76 5.54 13.75; Si43 1.93 5.54 13.76; Si45 3.85 2.23 13.77; Si46 3.85 4.45 14.45; F72 3.91 4.56 16.43; C73 4.02 4.74 18.12; F74 3.41 5.86 18.37; F75 5.29 4.78 18.36; C76 3.31 3.49 18.63; F77 2.05 3.48 18.22; F78 3.32 3.49 19.98; F79 3.94 2.40 18.20", "the path's end": "Si37 5.77 5.55 13.75; Si43 1.92 5.55 13.77; Si45 3.84 2.22 13.81; Si46 3.85 4.46 14.52; F72 3.88 4.53 16.13; C73 3.68 4.08 19.25; F74 2.87 4.85 19.96; F75 4.77 3.75 19.92; C76 2.99 2.91 18.59; F77 1.96 3.33 17.86; F78 2.52 2.04 19.50; F79 3.86 2.25 17.81"}, "run_times": ["r²SCAN+rVV10 relaxation, with the learned potential PET-MAD choosing the steps, 8 runs (71 to 79 atoms): 34 to 216 s each on 16 vCPUs (AMD EPYC, Intel Xeon).", "r²SCAN+rVV10 single point, with a search for lower electronic states, 11 runs (71 to 79 atoms): 68 to 290 s each on 16 vCPUs (AMD EPYC, Intel Xeon).", "search for the step's paths with the learned potential PET-MAD and D3(BJ) (79 atoms): 600 s on 16 vCPUs (AMD EPYC).", "starts for a second search with the learned potential PET-MAD and D3(BJ) (79 atoms): 242 s on 8 vCPUs (AMD EPYC).", "searches for saddles and their ends with a learned potential, and not DFT (79 atoms): 22 s on one shared H100.", "single points on a second search's paths with the learned potential PET-MAD and D3(BJ) (79 atoms): 98 s on 4 vCPUs (AMD EPYC).", "r²SCAN+rVV10 relaxation of a molecule in the DFT code, with the learned potential PET-MAD choosing the steps, 4 runs (7 to 8 atoms): 18 to 165 s each on 8 vCPUs (AMD EPYC).", "r²SCAN+rVV10 single point of a molecule in the DFT code, with a search for lower electronic states, 3 runs (7 to 8 atoms): 16 to 29 s each on 8 vCPUs (AMD EPYC).", "r²SCAN+rVV10 search for saddles and their ends in the DFT code, with the learned potential PET-MAD choosing the steps (79 atoms): 1,648 s on 16 vCPUs (AMD EPYC).", "search for the lowest product with the learned potential PET-MAD and D3(BJ) (79 atoms): 157 s on 16 vCPUs (AMD EPYC).", "first guesses at the step's saddles with the learned potential PET-MAD and D3(BJ) (79 atoms): 169 s on 16 vCPUs (Intel Xeon).", "relaxations with a learned potential, and not DFT (72 atoms): 16 s on one shared H100.", "checks of the proposed structures with the learned potential PET-MAD and D3(BJ) (79 atoms): 46 s on 8 vCPUs (AMD EPYC).", "rev-vdW-DF2 single point of a molecule in the DFT code, with a search for lower electronic states, 2 runs (7 to 8 atoms): 18 s each on 8 vCPUs (AMD EPYC).", "RPBE single point of a molecule in the DFT code, with a search for lower electronic states, 2 runs (7 to 8 atoms): 10 to 12 s each on 8 vCPUs (AMD EPYC).", "HSE06-D3(BJ) single point of a molecule in the DFT code, with a search for lower electronic states (8 atoms): 30 s on 8 vCPUs (AMD EPYC).", "HSE06-D3(BJ) single point of a molecule in the DFT code, with a search for lower electronic states (7 atoms): 10 s on one H200.", "rev-vdW-DF2 single point, with a search for lower electronic states (71 atoms): 54 s on 16 vCPUs (AMD EPYC).", "RPBE single point, with a search for lower electronic states (71 atoms): 51 s on 16 vCPUs (AMD EPYC).", "HSE06-D3(BJ) single point, with a search for lower electronic states (71 atoms): 17 s on one H200.", "rev-vdW-DF2 single points on 4 structures in the DFT code, with a search for lower electronic states (79 atoms): 233 s on 16 vCPUs (AMD EPYC).", "RPBE single points on 4 structures in the DFT code, with a search for lower electronic states (79 atoms): 195 s on 16 vCPUs (AMD EPYC).", "HSE06-D3(BJ) single points on 4 structures in the DFT code, with a search for lower electronic states (79 atoms): 67 s on one H200.", "r²SCAN+rVV10 force constants by finite differences in the DFT code, 5 runs (71 to 79 atoms): 204 to 1,504 s each on 16 vCPUs (AMD EPYC).", "r²SCAN+rVV10 force constants by finite differences in the DFT code, 2 runs (7 to 8 atoms): 159 to 209 s each on 8 vCPUs (AMD EPYC).", "single points of a molecule or a capped cluster in HSE06-D3(BJ), ωB97M-V, r²SCAN+rVV10, in a triple-zeta basis, in the DFT code, 7 runs (7 to 21 atoms): 5 to 28 s each on 8 vCPUs (AMD EPYC).", "CCSD(T) of a molecule or a capped cluster in a triple-zeta basis, with MP2 in a quadruple-zeta one, in the DFT code, 2 runs (13 to 14 atoms): 29 to 151 s each on 8 vCPUs (AMD EPYC).", "CCSD(T) of a molecule or a capped cluster in a triple-zeta basis, with MP2 in a quadruple-zeta one, in the DFT code, 2 runs (7 to 8 atoms): 18 to 105 s each on 16 vCPUs (AMD EPYC).", "CCSD(T) of a molecule or a capped cluster in a triple-zeta basis, with MP2 in a quadruple-zeta one, in the DFT code, 3 runs (21 atoms): 141 to 293 s each on 32 vCPUs (AMD EPYC)."]}